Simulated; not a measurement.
{"reaction": "MoCl2(OiPr)3 → MoCl(OiPr)3 + Cl", "what": "Loss of Cl from dichlorotriisopropoxomolybdenum as a radical, in the gas", "ligands": {"OiPr": "isopropoxo"}, "about": "Each species is calculated as one uncharged molecule in vacuum, in its lowest form found, whatever its form in a real solid, liquid or vapour. Molecules are chosen to fill series, and some have never been made.", "series": ["Loss of Cl from MoCl2Z3 as a radical, in the gas", "Loss of Cl from MoClₙ(OiPr)₅₋ₙ as a radical, in the gas"], "method": {"program": "The DFT code, in Gaussian basis sets, with all electrons and scalar relativity (X2C).", "structures": "Shapes, conformers and spins were searched with the learned potential OrbMol-v2. The lowest few of each spin were then relaxed in PBE0-D3(BJ), which also gave the harmonic vibrations. That used x2c-TZVPPall on C and H, and the energies' basis on other atoms.", "energies": "Single points on those structures, each with a search for lower electronic states, in x2c-TZVPPall (quadruple zeta from K on) with added diffuse functions, and with no counterpoise correction. Open shells are unrestricted, and so is a singlet where that lowers it. Each species has the spin that is lowest in ωB97M-V, which is the main method. ωB97M(2) is a double hybrid. Its second-order term can fail badly for a partly filled d shell, above all in the first row.", "thermal_terms": "An ideal gas at 1 bar, of rigid rotors with PBE0-D3(BJ)'s unscaled harmonic vibrations. The entropy of modes under about 100 cm⁻¹ is damped by Grimme's formula. Only one conformer counts, so entropies and free energies of floppy molecules are rough. All the methods share these terms, and the spin–orbit shift.", "charges_and_bond_orders": "Intrinsic charges and spin populations come from the DFT code's own form of intrinsic atomic orbitals, and bond orders are Wiberg–Mayer indices in similar orbitals.", "spin_orbit_coupling": "Its shift is that of self-consistent two-component PBE0, in a triple-zeta basis with spin–orbit core potentials on heavy atoms. A light degenerate radical has its first-order lowering instead, and a free F, Cl or Br atom has its hydride's shift plus that lowering (an atom's from the DFT code's built-in PBE atom)."}, "check_against_measurements": "On 30 measured transition metals' bond enthalpies (nearly all to F, Cl or methyl, and none of them to Zr or Hf), ωB97M-V is off by a mean of 18 kJ/mol (4.8%), and passes the marks that were set beforehand. Its changes between like molecules are 23% off, and 47 of the 49 clear ones have the right sign. The other methods' mean errors are PBE0-D3(BJ) 3.7%, r²SCAN-D4 6.2%, ωB97M(2) 5.3%, CCSD(T) 3.8% on 25. CCSD(T)'s leaves out 1 case with a free Cu atom or opposed spins, withheld by a rule made after this check showed that such values can be far off.", "check_of_the_search": "Of 139 random reactions that were searched again, with 2.5 times the effort and other random starts, 0 of 263 species and 2 of 32 saddles came out over 4 kJ/mol lower. The largest fall in a barrier was 41 kJ/mol (13%). The reaction enthalpies moved by a mean of 0.1 kJ/mol (0.04%). That leaves out 1 whose repeat hadn't ended.", "products_less_reactants": {"enthalpy_at_298_K_kJ_per_mol": {"ωB97M-V": 276.3, "PBE0-D3(BJ)": 290.3, "r²SCAN-D4": 315.0, "ωB97M(2)": 297.7}, "agreement": "The 4 values agree on its sign. They span 39 kJ/mol, or 14% of ωB97M-V's.", "its_parts_kJ_per_mol": {"ωB97M-V electronic energy": 283.2, "spin–orbit shift": -3.7, "PBE0-D3(BJ) zero-point energy": -5.8, "heating to 298 K": 2.6}, "PBE0-D3(BJ)_entropy_at_298_K_J_per_mol_K": 134, "ωB97M-V_Gibbs_energy_at_1_bar_kJ_per_mol": {"298 K": 236, "500 K": 209, "700 K": 182}, "D3(BJ)_dispersion's_part_of_PBE0's_value_kJ_per_mol": 13.3}, "the_broken_bond_in_PBE0-D3(BJ)": {"ligand": "Cl", "distances_Å": {"Mo–Cl": 2.404}, "bond_order": 0.61, "relaxed_force_constant_N_per_m": 137, "ligand's_intrinsic_charge_e": -0.5, "ligand's_Bader_charge_e": -0.61, "electronic_energy_to_part_the_unrelaxed_fragments_kJ_per_mol": 409, "their_relaxation_afterwards_kJ_per_mol": {"the rest": -112, "the ligand": 0}}, "ceilings_on_the_rate": {"method": "A rough ceiling, as no path was searched: the equilibrium constant, times the rate at which the two products would rejoin if every collision of hard spheres 5 Å across did so, and at most kT/h. A barrier to rejoining, a change of spin or the need to line up makes the real rate lower, perhaps by powers of ten. It's the forward rate alone, in the high-pressure limit, so a small molecule at a reactor's pressure can be far slower, and a surface far faster. The rates aren't checked against measurements, and an error of 10 kJ/mol changes one 8-fold at 300 °C. The methods share their entropies, whose error can be tenfold too, and isn't in the spread.", "200 °C": {"log10_of_the_rate_per_s": {"ωB97M-V": -13.6, "PBE0-D3(BJ)": -15.2, "r²SCAN-D4": -17.9, "ωB97M(2)": -16.0}, "spread_across_methods_in_powers_of_ten": 4.3, "in_ωB97M-V": {"set_by": "the products' parting", "ΔH_kJ_per_mol": 276, "log10_of_the_prefactor_of_exp(−ΔH/RT)_per_s": 16.9}}, "300 °C": {"log10_of_the_rate_per_s": {"ωB97M-V": -8.4, "PBE0-D3(BJ)": -9.6, "r²SCAN-D4": -11.9, "ωB97M(2)": -10.3}, "spread_across_methods_in_powers_of_ten": 3.5, "in_ωB97M-V": {"set_by": "the products' parting", "ΔH_kJ_per_mol": 276, "log10_of_the_prefactor_of_exp(−ΔH/RT)_per_s": 16.8}}, "400 °C": {"log10_of_the_rate_per_s": {"ωB97M-V": -4.6, "PBE0-D3(BJ)": -5.7, "r²SCAN-D4": -7.7, "ωB97M(2)": -6.3}, "spread_across_methods_in_powers_of_ten": 3.0, "in_ωB97M-V": {"set_by": "the products' parting", "ΔH_kJ_per_mol": 276, "log10_of_the_prefactor_of_exp(−ΔH/RT)_per_s": 16.8}}}, "species": [{"species": "MoCl2(OiPr)3", "name": "dichlorotriisopropoxomolybdenum", "formula": "C9H21Cl2MoO3", "spin": "doublet", "⟨S²⟩_in_ωB97M-V": 0.754, "starts_relaxed": {"by the learned potential": 52, "by DFT, until clearly higher": 3}, "in_PBE0-D3(BJ)": {"bonds_to_the_centre": [{"ligand": "Cl", "count": 1, "distances_Å": {"Mo–Cl": 2.328}, "bond_order": 0.74, "relaxed_force_constant_N_per_m": 193, "ligand's_intrinsic_charge_e": -0.43}, {"ligand": "Cl", "count": 1, "distances_Å": {"Mo–Cl": 2.404}, "bond_order": 0.61, "relaxed_force_constant_N_per_m": 137, "ligand's_intrinsic_charge_e": -0.5}, {"ligand": "OiPr", "count": 2, "distances_Å": {"Mo–O": 1.819}, "bond_order": 1.06, "relaxed_force_constant_N_per_m": 417, "ligand's_intrinsic_charge_e": -0.2}, {"ligand": "OiPr", "count": 1, "distances_Å": {"Mo–O": 1.843}, "bond_order": 1.04, "relaxed_force_constant_N_per_m": 418, "ligand's_intrinsic_charge_e": -0.24}], "angles_degrees": {"Cl–Mo–Cl": [174], "Cl–Mo–O": [85, 92, 93, 94], "O–Mo–O": [109, 110, 140]}, "centre's_charge_e": {"intrinsic": 1.58, "Bader": 2.44}, "centre's_intrinsic_spin_population": 0.87, "dipole_moment_D": 2.92, "highest_filled_level_eV": -6.23, "orbital_gap_eV": 3.15, "zero_point_energy_kJ_per_mol": 781.8, "entropy_at_298_K_J_per_mol_K": 648, "strongest_harmonic_infrared_bands_[cm⁻¹,km/mol]": [[627, 192], [882, 146], [994, 319], [1013, 507], [1128, 314]], "atoms_Å": "Mo 0.000 0.000 0.000; Cl 2.239 0.631 0.089; Cl -2.248 -0.852 0.054; C 0.679 -3.230 -2.571; C -0.036 -2.774 -1.320; C 0.252 -3.641 -0.114; O 0.358 -1.437 -1.056; H 0.349 -4.233 -2.842; H 1.758 -3.250 -2.409; H 0.466 -2.558 -3.403; H -1.118 -2.736 -1.490; H -0.043 -4.672 -0.313; H 1.318 -3.624 0.122; H -0.313 -3.289 0.750; C -1.466 2.744 -2.758; C -1.752 1.934 -1.512; C -2.392 2.749 -0.412; O -0.495 1.428 -1.054; H -2.398 3.133 -3.172; H -0.810 3.584 -2.524; H -0.980 2.127 -3.514; H -2.393 1.083 -1.758; H -2.588 2.126 0.461; H -1.737 3.573 -0.121; H -3.342 3.165 -0.754; C -0.324 -1.127 3.584; C -0.991 0.056 2.918; C -1.067 1.279 3.804; O -0.271 0.409 1.749; H -0.306 -1.987 2.913; H 0.701 -0.879 3.865; H -0.873 -1.409 4.484; H -1.993 -0.230 2.577; H -0.070 1.582 4.126; H -1.667 1.059 4.689; H -1.529 2.111 3.271"}}, {"species": "MoCl(OiPr)3", "name": "chlorotriisopropoxomolybdenum", "formula": "C9H21ClMoO3", "spin": "triplet", "⟨S²⟩_in_ωB97M-V": 2.008, "spins_tried": ["singlet", "triplet"], "electronic_energies_of_other_low_spins_over_this_one_kJ_per_mol": {"broken-symmetry singlet (a mixture of spins, with ⟨S²⟩ = 1.00 in ωB97M-V)": {"ωB97M-V": 35.4, "PBE0-D3(BJ)": 35.2, "r²SCAN-D4": 39.0, "ωB97M(2)": 35.7}}, "starts_relaxed": {"by the learned potential": 122, "by DFT, until clearly higher": 5}, "in_PBE0-D3(BJ)": {"bonds_to_the_centre": [{"ligand": "Cl", "count": 1, "distances_Å": {"Mo–Cl": 2.309}, "bond_order": 0.82, "relaxed_force_constant_N_per_m": 212, "ligand's_intrinsic_charge_e": -0.43}, {"ligand": "OiPr", "count": 3, "distances_Å": {"Mo–O": 1.865}, "bond_order": 0.95, "relaxed_force_constant_N_per_m": 393, "ligand's_intrinsic_charge_e": -0.34}], "angles_degrees": {"Cl–Mo–O": [100], "O–Mo–O": [117]}, "centre's_charge_e": {"intrinsic": 1.47, "Bader": 2.16}, "centre's_intrinsic_spin_population": 1.8, "dipole_moment_D": 0.38, "highest_filled_level_eV": -5.82, "orbital_gap_eV": 4.3, "zero_point_energy_kJ_per_mol": 776.0, "entropy_at_298_K_J_per_mol_K": 617, "strongest_harmonic_infrared_bands_[cm⁻¹,km/mol]": [[656, 250], [873, 221], [992, 774], [1133, 294], [3133, 176]], "atoms_Å": "Mo 0.000 0.000 0.000; Cl -0.534 2.031 -0.960; C -2.719 -0.780 -2.346; C -1.236 -0.951 -2.598; C -0.925 -2.136 -3.486; O -0.561 -1.148 -1.358; H -2.900 0.088 -1.711; H -3.123 -1.668 -1.855; H -3.252 -0.631 -3.287; H -0.843 -0.037 -3.057; H -1.304 -3.056 -3.037; H 0.152 -2.239 -3.627; H -1.392 -2.009 -4.465; C 3.103 1.110 -1.624; C 2.755 1.254 -0.159; C 3.964 1.145 0.745; O 1.838 0.230 0.218; H 3.808 1.887 -1.929; H 3.559 0.135 -1.810; H 2.207 1.204 -2.240; H 2.266 2.221 0.000; H 4.458 0.182 0.603; H 4.680 1.938 0.518; H 3.672 1.232 1.791; C -1.038 2.116 2.821; C -1.892 1.097 2.098; C -2.889 0.416 3.009; O -1.057 0.088 1.534; H -0.469 1.634 3.619; H -0.341 2.590 2.128; H -1.662 2.896 3.262; H -2.424 1.593 1.279; H -3.576 1.149 3.436; H -2.371 -0.091 3.826; H -3.471 -0.324 2.458"}}, {"species": "Cl", "name": "chlorine atom", "formula": "Cl", "smiles": "[Cl]", "spin": "doublet", "⟨S²⟩_in_ωB97M-V": 0.752}], "run_times": ["search over shapes, conformers and spins, with the learned potential OrbMol-v2, 2 runs (35 to 36 atoms): 767 to 1,274 s each on 4 vCPUs (AMD EPYC).", "PBE0-D3(BJ) relaxations and vibrations, in the DFT code, 2 runs (35 to 36 atoms): 2,166 to 6,331 s each on 16 vCPUs (AMD EPYC).", "single points in four functionals, with PBE0's charges and bond orders, in the DFT code, 3 runs (35 to 36 atoms): 391 to 938 s each on 16 vCPUs (AMD EPYC).", "PBE0-D3(BJ) relaxations and vibrations, in the DFT code (1 atoms): 5 s on 4 vCPUs (Intel Xeon).", "single points in four functionals, with PBE0's charges and bond orders, in the DFT code (1 atoms): 7 s on 4 vCPUs (Intel Xeon).", "PBE0 single points without and with spin–orbit coupling, in the DFT code, 2 runs (35 to 36 atoms): 363 to 383 s each on 16 vCPUs (AMD EPYC).", "PBE0 single points without and with spin–orbit coupling, in the DFT code (2 atoms): 3 s on 4 vCPUs (AMD EPYC).", "PBE0-D3(BJ) single points of the two unrelaxed fragments, in the DFT code (35 atoms): 50 s on 16 vCPUs (AMD EPYC)."]}